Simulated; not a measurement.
{"formula": "Li2V2(PO4)3", "space_group": "P2_1/c", "property": "electric field gradients and quadrupole couplings", "method": {"name": "r²SCAN+U (U = 1 eV on V)", "program": "dft", "known_error": "In our tests on 74 crystals, none a known magnet or with a U, 83 quadrupole couplings lay typically 10% from the measured ones, but small ones can be far off, and in four salts with nearly degenerate d orbitals Fe's Mössbauer splittings were mostly 1.6 to 3 times too large."}, "notes": ["The gradients are for atoms at rest. Vzz is the tensor's principal value of largest size. A coupling is the size of eQVzz/h, for the isotope's tabulated quadrupole moment Q (Stone, IAEA, INDC(NDS)-0833, 2021). A site's number counts its element's sites in the structure's order.", "The gradients are those of the magnetic state, whose order, uneven filling of the orbitals or slight distortion can give a site a gradient or an asymmetry that the structure's symmetry forbids. Where it makes a site's atoms differ, the largest is given. An NQR line leaves out the hyperfine field of that order, which would split it.", "The remaining notes are on the crystal's structure and ground state.", "In our tests on oxides, the gap in r²SCAN with a U missed measured ones by 0.5 eV on average, and was about as often too wide as too narrow.", "r²SCAN+U can choose the wrong magnetic order, or give one to a crystal that really has none."], "caution": "Some of these results are doubtful; see the notes after them.", "structure": {"cell": {"a": 8.539, "b": 8.655, "c": 14.607, "beta": 125.42}, "sites": [["Li", "4e", 0.0312, 0.2187, 0.319], ["Li", "4e", 0.4048, 0.2263, 0.1875], ["V", "4e", 0.1436, 0.5345, 0.3891], ["V", "4e", 0.3685, 0.534, 0.1145], ["P", "4e", 0.0404, 0.1059, 0.6474], ["P", "4e", 0.2496, 0.6035, 0.6457], ["P", "4e", 0.4622, 0.2483, 1.0005], ["O", "4e", 0.0059, 0.2323, 0.1766], ["O", "4e", 0.0654, 0.5125, 0.2356], ["O", "4e", 0.0815, 0.5998, 0.6567], ["O", "4e", 0.1287, 0.5488, 0.9656], ["O", "4e", 0.1747, 0.5597, 0.5238], ["O", "4e", 0.2272, 0.1088, 0.6552], ["O", "4e", 0.2675, 0.1635, 0.9205], ["O", "4e", 0.3344, 0.735, 0.1737], ["O", "4e", 0.3748, 0.6301, 0.4372], ["O", "4e", 0.401, 0.0176, 0.2229], ["O", "4e", 0.4493, 0.1703, 0.5882], ["O", "4e", 0.4854, 0.1417, 0.4287]], "relaxed_in": "r²SCAN+U (U = 1 eV on V)", "starting_structure": "a calculated one from the Materials Project"}, "values": {"sites": {"Li1": {"Vzz_1e21_V_per_m2": -0.134, "asymmetry": 0.82, "isotope": "7Li", "quadrupole_coupling_size_MHz": 0.13, "highest_NQR_line_MHz": 0.072}, "Li2": {"Vzz_1e21_V_per_m2": 0.129, "asymmetry": 0.49, "isotope": "7Li", "quadrupole_coupling_size_MHz": 0.125, "highest_NQR_line_MHz": 0.065}, "V1": {"Vzz_1e21_V_per_m2": 8.59, "asymmetry": 0.74, "Vzz_axis": "at 28° to its shortest bond (to O)", "isotope": "51V", "quadrupole_coupling_size_MHz": 10.8, "highest_NQR_line_MHz": 2.18}, "V2": {"Vzz_1e21_V_per_m2": -8.74, "asymmetry": 0.22, "Vzz_axis": "towards a neighbouring O", "isotope": "51V", "quadrupole_coupling_size_MHz": 11.0, "highest_NQR_line_MHz": 2.34}, "P1": {"Vzz_1e21_V_per_m2": -1.54, "asymmetry": 0.98}, "P2": {"Vzz_1e21_V_per_m2": 2.33, "asymmetry": 0.43}, "P3": {"Vzz_1e21_V_per_m2": -1.8, "asymmetry": 0.6}, "O1": {"Vzz_1e21_V_per_m2": 10.1, "asymmetry": 0.27, "isotope": "17O", "quadrupole_coupling_size_MHz": 6.25, "highest_NQR_line_MHz": 1.85}, "O2": {"Vzz_1e21_V_per_m2": 9.88, "asymmetry": 0.26, "isotope": "17O", "quadrupole_coupling_size_MHz": 6.11, "highest_NQR_line_MHz": 1.81}, "O3": {"Vzz_1e21_V_per_m2": 9.46, "asymmetry": 0.32, "isotope": "17O", "quadrupole_coupling_size_MHz": 5.86, "highest_NQR_line_MHz": 1.72}, "O4": {"Vzz_1e21_V_per_m2": 10.0, "asymmetry": 0.01, "isotope": "17O", "quadrupole_coupling_size_MHz": 6.21, "highest_NQR_line_MHz": 1.86}, "O5": {"Vzz_1e21_V_per_m2": 10.0, "asymmetry": 0.18, "isotope": "17O", "quadrupole_coupling_size_MHz": 6.2, "highest_NQR_line_MHz": 1.85}, "O6": {"Vzz_1e21_V_per_m2": 9.39, "asymmetry": 0.26, "isotope": "17O", "quadrupole_coupling_size_MHz": 5.81, "highest_NQR_line_MHz": 1.72}, "O7": {"Vzz_1e21_V_per_m2": 9.6, "asymmetry": 0.12, "isotope": "17O", "quadrupole_coupling_size_MHz": 5.94, "highest_NQR_line_MHz": 1.78}, "O8": {"Vzz_1e21_V_per_m2": 9.56, "asymmetry": 0.16, "isotope": "17O", "quadrupole_coupling_size_MHz": 5.92, "highest_NQR_line_MHz": 1.77}, "O9": {"Vzz_1e21_V_per_m2": 10.2, "asymmetry": 0.3, "isotope": "17O", "quadrupole_coupling_size_MHz": 6.3, "highest_NQR_line_MHz": 1.86}, "O10": {"Vzz_1e21_V_per_m2": 9.35, "asymmetry": 0.25, "isotope": "17O", "quadrupole_coupling_size_MHz": 5.79, "highest_NQR_line_MHz": 1.72}, "O11": {"Vzz_1e21_V_per_m2": 9.32, "asymmetry": 0.26, "isotope": "17O", "quadrupole_coupling_size_MHz": 5.77, "highest_NQR_line_MHz": 1.71}, "O12": {"Vzz_1e21_V_per_m2": 9.72, "asymmetry": 0.2, "isotope": "17O", "quadrupole_coupling_size_MHz": 6.02, "highest_NQR_line_MHz": 1.79}}}, "ground_state": {"method": "r²SCAN+U", "program": "dft", "energy_above_hull_meV_per_atom": 13, "magnetic_order": "ferromagnetic", "kind_of_order_is_decided_in_this_method": false}, "notes_on_the_results": {"notes": ["By Löwdin's projections, V1's d orbitals hold 3.06 electrons, and dxy + dx²−y² − (dxz + dyz)/2 − dz² is +0.58, with z along the axis of Vzz; V2's d orbitals hold 3.14 electrons, and dxy + dx²−y² − (dxz + dyz)/2 − dz² is −0.63, with z along the axis of Vzz. These counts move charge from anions to cations, so they compare only between sites with like neighbours, and to about 0.03 electron. A positive imbalance makes Vzz more positive, but uneven p orbitals, which aren't counted, often outweigh it.", "Where the asymmetry is near 1, Vzz's sign and axis say little.", "The remaining notes are on the crystal's structure and ground state.", "The magnetic order is undecided, since the lowest states are too close to rank with confidence.", "The electrons with a U may settle in several states, and this is the lowest that a search found in this cell."]}, "run_times": {"this_property": ["r²SCAN+U single point with electric field gradients (76 atoms, 64 k-points, spin-polarised): 4.1 min on 16 vCPUs (AMD EPYC).", "r²SCAN+U single point (76 atoms, 64 k-points, spin-polarised): 5.8 min on 16 vCPUs (AMD EPYC).", "Together these used 2.7 vCPU-hours."]}}